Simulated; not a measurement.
{"formula": "La2CuNiO6", "space_group": "R-3", "property": "electric field gradients and quadrupole couplings", "method": {"name": "r²SCAN+U (U = 3 eV on Cu and 2.4 eV on Ni)", "program": "dft", "known_error": "In our tests on 74 crystals, none a known magnet or with a U, 83 quadrupole couplings lay typically 10% from the measured ones, but small ones can be far off, and in four salts with nearly degenerate d orbitals Fe's Mössbauer splittings were mostly 1.6 to 3 times too large."}, "notes": ["The gradients are those of the magnetic state, whose order, uneven filling of the orbitals or slight distortion can give a site a gradient or an asymmetry that the structure's symmetry forbids.", "The remaining notes are on the crystal's structure and ground state.", "r²SCAN+U can choose the wrong magnetic order, or give one to a crystal that really has none."], "caution": "Some of these results are doubtful; see the notes after them.", "structure": {"cell": {"a": 5.492, "c": 13.134}, "sites": [["La", "6c", 0, 0, 0.2504], ["Cu", "3a", 0, 0, 0], ["Ni", "3b", 0, 0, 0.5], ["O", "18f", -0.0078, 0.4422, 0.7511]], "relaxed_in": "r²SCAN+U (U = 3 eV on Cu and 2.4 eV on Ni)", "starting_structure": "a calculated one from the Alexandria database"}, "values": {"sites": null}, "ground_state": {"method": "r²SCAN+U", "program": "dft", "energy_above_hull_meV_per_atom": 23, "magnetic_order": "ferrimagnetic"}, "notes_on_the_results": {"notes": ["The gradients are for atoms at rest. Vzz is the tensor's principal value of largest size, in 10²¹ V/m², and η its asymmetry. C_Q is the size of eQVzz/h, for ⁶³Cu, which has spin 3/2 and Q = −220 mb (Stone, IAEA, INDC(NDS)-0833, 2021). None is given as a value, since a gradient at Cu didn't settle.", "The gradient at Cu didn't settle, since its Vzz of about −0.08 changes by 0.06 on a coarser mesh of k-points.", "Vzz at other sites: La +5.21, Ni −0.36, O +11.7.", "At another element's site that isn't called unsure, a coarser mesh of k-points may change the gradient by up to a quarter, or by 0.04 × 10²¹ V/m² where it is small.", "The remaining notes are on the crystal's structure and ground state.", "The electrons with a U may settle in several states, and this is the lowest that a search found in this cell.", "The crystal comes out as a metal with its U, which suits insulators: a U favours moments, and an order of charges or orbitals that would open a gap can be missed."]}, "run_times": {"this_property": ["r²SCAN+U single point with electric field gradients, 2 runs (10 atoms, spin-polarised): 3.5 min (12×12×12 k-mesh) and 5.2 min (15×15×15 k-mesh) on 16 vCPUs (AMD EPYC)."]}}